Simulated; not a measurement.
{"formula": "NbNiTeSe", "space_group": "Pmna", "property": "electric field gradients and quadrupole couplings", "method": {"name": "r²SCAN+rVV10", "program": "our DFT code", "known_error": "In our tests on 74 crystals, 83 quadrupole couplings of various elements lay typically 10% from the measured ones, and within 25% four times in five, though small ones can be far off."}, "notes": ["The gradients are for atoms at rest. Vzz is the tensor's principal value of largest size. A coupling is the size of eQVzz/h, for the isotope's tabulated quadrupole moment Q (Stone, IAEA, INDC(NDS)-0833, 2021).", "Spin–orbit coupling is left out, which can move the gradients at and beside Te. In our tests it moved some heavy elements' by next to nothing, and Bi's in Bi₂Se₃ by over half.", "The gradient at Ni is less sure than the known error says. In our repeats of gradients over 0.3 × 10²¹ V/m² that passed our other checks, our DFT code's and VASP's sizes differed by over a quarter at 17 of 48 sites of Ni and 12 of 44 of Ir, against 4% of all others."], "caution": "Some of these results are doubtful; see the notes after them.", "values": {"sites": {"Ni": {"Vzz_1e21_V_per_m2": -2.09, "asymmetry": 0.81, "isotope": "61Ni", "quadrupole_coupling_size_MHz": 8.19, "highest_NQR_line_MHz": 4.52}, "Nb": {"Vzz_1e21_V_per_m2": 7.35, "asymmetry": 0.33, "Vzz_axis": "at 73° to its shortest bond (to Se)", "isotope": "93Nb", "quadrupole_coupling_size_MHz": 56.9, "highest_NQR_line_MHz": 9.4}, "Te": {"Vzz_1e21_V_per_m2": 21.8, "asymmetry": 0.37}, "Se": {"Vzz_1e21_V_per_m2": 14.2, "asymmetry": 0.28}}}, "structure": {"cell": {"a": 7.826, "b": 6.899, "c": 6.231}, "sites": [["Ni", "4h", 0, 0.1234, 0.1449], ["Nb", "4e", 0.2973, 0, 0], ["Te", "4h", 0, 0.2406, 0.7522], ["Se", "4g", 0.25, 0.3009, 0.25]], "relaxed_in": "r²SCAN+rVV10", "starting_structure": "a calculated one, made by putting other elements into a structure from the Materials Project or the Crystallography Open Database and relaxing it with the learned potential PET-OMat"}, "ground_state": {"method": "r²SCAN+rVV10", "program": "our DFT code", "energy_above_hull_meV_per_atom": 38, "magnetic_order": "none"}, "notes_on_the_results": {"notes": ["By Löwdin's projections, Nb's d orbitals hold 4.34 electrons, and dxy + dx²−y² − (dxz + dyz)/2 − dz² is +0.04, with z along the axis of Vzz. These counts move charge from anions to cations, so they compare only between sites with like neighbours, and to about 0.03 electron. A positive imbalance makes Vzz more positive, but uneven p orbitals, which aren't counted, often outweigh it.", "At Ni, Te and Se, a coarser mesh of k-points may change the gradient by up to a quarter, or by 0.04 × 10²¹ V/m² where it is small.", "Where the asymmetry is near 1, Vzz's sign and axis say little."]}, "run_times": {"this_property": ["Our DFT code, r²SCAN+rVV10 single point with electric field gradients, 2 runs (16 atoms): 34 s (560 k-points) and 35 s (256 k-points) on 16 vCPUs (Intel Xeon).", "Our DFT code, r²SCAN+rVV10 single point (16 atoms, 256 k-points): 77 s on 16 vCPUs (Intel Xeon).", "Together these used 39 vCPU-minutes."]}}